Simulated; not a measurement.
{"formula": "LaRu4Ge6", "space_group": "I-42m", "property": "Bader charges", "method": {"name": "r²SCAN, with Bader's analysis of the density", "program": "our DFT code", "known_error": "In our tests on over 100 crystals, our DFT code's and VASP's mean charges of an element differed by 0.01 e in the median, and by about 0.3 e at most, in perchlorates, where our DFT code's match a calculation with all the electrons."}, "notes": ["A Bader charge is not an oxidation state: in a salt it's usually smaller, and in an alloy it also counts how the atoms share the space.", "Our own script averages the atoms' charges, and gives any maximum of the density on a bond between two like atoms of a non-metal or metalloid to those atoms.", "Electrons between the atoms, as in an electride, count as an atom's unless the density has a maximum there."], "structure": {"cell": {"a": 6.555, "c": 9.091}, "sites": [["La", "2a", 0, 0, 0], ["Ru", "8i", 0.1703, 0.1703, 0.4129], ["Ge", "4c", 0, 0.5, 0], ["Ge", "8i", 0.1823, 0.1823, 0.6967]], "relaxed_in": "r²SCAN", "starting_structure": "a calculated one from the Open Quantum Materials Database"}, "values": {"mean_charges_e": {"La": 1.56, "Ru": -0.53, "Ge": 0.1}, "mean_basin_volumes_Å3": {"La": 20.5, "Ru": 17.5, "Ge": 17.5}}, "ground_state": {"method": "r²SCAN", "program": "our DFT code", "energy_above_hull_meV_per_atom": 57, "magnetic_order": "none"}, "run_times": {"this_property": ["Our DFT code, r²SCAN single point with Bader charges (11 atoms, 8×8×8 k-mesh): 65 s on 4 vCPUs (Intel Xeon)."]}}